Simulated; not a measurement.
{"compound": "Bi(iPr)3", "formula": "C9H21Bi", "g_per_mol": 338.2, "ligands_with_charges_guessed_from_their_bond_lengths": {"iPr": "C[CH-]C, bound by 1 C"}, "crystal": "The start is a measured structure (at 141 K, Schulz et al., 2013, doi:10.1021/om400730r; COD 4081634). As it's used here, it's in Pc and is made of molecules, with 2 C9H21Bi in a primitive cell.", "method": "Plane-wave PAW DFT in VASP 6.6.1, at 520 eV, without spin–orbit coupling. rev-vdW-DF2 relaxed the crystal, with its cell and in its starting symmetry unless a mode at Γ proved clearly unstable, and the free molecule. r²SCAN-D4, r²SCAN+rVV10 and, in all but the dearest crystals, PBE0-D4 are single points on those structures. The compound is taken to stay this crystal and to evaporate whole: melting, other crystal forms, the loss of a ligand and decomposition weren't calculated, so a value doesn't show that it can be sublimed. Each molecule is in a cube that keeps it over 9 Å from its images, with a dipole correction. The crystal's k-mesh is 2×2×2 for its energies, in a primitive cell of 7.6×7.8×10.0 Å. PBE0's exact exchange is cut off at 7 Å in both phases. No larger or smaller molecule was tried in the vapour. Every method shares rev-vdW-DF2's harmonic vibrations. The crystal has no thermal expansion or disorder, which overstates the entropy of sublimation and the pressure. The gas is ideal, with one conformer and any mirror image. Above its melting point the real pressure is the liquid's, which is lower. The vibrations come from finite differences, of 0.007 Å in the gas and 0.007 Å in the crystal, in a cell of 248 atoms at one k-point, with Phonopy and no dipole–dipole correction. Imaginary modes count as real, and none as under 8 cm⁻¹. By our own approximation, each group that can turn has a weak further spring, so that its entropy tends to a free rotor's and doesn't grow without limit.", "known_errors": ["In a check against measurements, rev-vdW-DF2 met our marks for enthalpies and temperatures, but missed our mark for changes between like compounds. They're mostly halides, carbonyls, cyclopentadienyls and β-diketonates, with no amide or alkoxide. Some vibrations, single points and gases' shapes were redone after its first scores.", "On 69 measured crystals the enthalpy's mean error was 13% in rev-vdW-DF2, 13% in r²SCAN-D4, 19% in r²SCAN+rVV10 and 11% in PBE0-D4, with biases of +8%, +3%, +17% and +3%. Part of that is the measurements', as two of one compound differ by 13% on average, in the 39 that have several. In rev-vdW-DF2 the change between 92 like pairs was off by 14 kJ/mol (81% of its mean size), with the right sign in 40 of the 53 changes of 10 kJ/mol or more.", "On 29, the kelvins at which a measured pressure is reached were off by 8%, 12%, 8% and 12%, in that order of methods, and the pressures by a mean 1.0, 1.6, 1.0 and 1.7 powers of ten. For the 16 metal-organics, hypothetical packings included, log10 of the calculated pressure over the measured one averaged +1.2, +1.9, +0.1 and +2.4, and 9 M(acac)3's entropies of sublimation were 12 to 20% too high, which r²SCAN+rVV10's high enthalpies offset.", "Hypothetical packings were off by 24% in 25 enthalpies and 15% in 6 temperatures, in rev-vdW-DF2. The worst temperature, ZrBr4's, was off by -44%.", "A second DFT program, our DFT code, repeated 44 early crystals' static energies on the same structures. It differed by a mean 1.5% in r²SCAN+rVV10, but was always lower in rev-vdW-DF2: by 4 to 7% for compounds with carbon, and by up to 18% for halides.", "In small crystals, 680 eV (six tested) or finer grids (five) moved the static energies by 0.6% at most. Another 3 Å on the least vacuum and the mesh's least repeat (eleven) moved them by up to 0.3%, or 2% in SbI3. A larger cell for the vibrations moved six crystals' entropies by up to 1.6%, and their lowest optical modes by up to 7%, but in 39 whose first cell had forces of over 0.04 eV/Å it moved the entropy by up to 6%, and in 17 of those a low mode by 10 to 58%. ", "For a random 30 early molecules of over 35 atoms, a longer search of the gas's shapes, from another seed, gained at most 0.6 kJ/mol (0.3% of the static energy). "], "spin": {"net_unpaired_electrons": "0", "about": "No other spin of the crystal's own molecule was calculated."}, "sublimation": [{"change": "Bi(iPr)3, crystal → Bi(iPr)3, gas", "static_energy_kJ_per_mol": {"rev-vdW-DF2": 82.6, "r²SCAN-D4": 75.5, "r²SCAN+rVV10": 85.5, "PBE0-D4": 74.6, "range": "10.9 kJ/mol, 14% of their mean size"}, "enthalpy_at_298_K_kJ_per_mol": {"rev-vdW-DF2": 79.2, "r²SCAN-D4": 72.1, "r²SCAN+rVV10": 82.1, "PBE0-D4": 71.2, "range": "10.9 kJ/mol, 14% of their mean size"}, "entropy_at_298_K_and_1_bar_J_per_mol_K": 212, "zero_point_change_kJ_per_mol": -1.6}], "vapour_pressure_over_the_crystal": {"°C": [-25, 25, 75], "log10_Pa": {"r²SCAN-D4": [0.9, 3.4, 5.3], "r²SCAN+rVV10": [-1.2, 1.7, 3.7], "PBE0-D4": [1.1, 3.6, 5.4]}, "K_at_which_it_is_133_Pa_(1_Torr)": {"rev-vdW-DF2": 296, "r²SCAN-D4": 270, "r²SCAN+rVV10": 307, "PBE0-D4": 267, "range": "40 K, 14% of their mean size"}}, "parts_of_the_first_static_energy_kJ_per_mol": {"parting_the_rigid_molecules_in_rev-vdW-DF2": 85.2, "their_relaxing_in_the_gas_in_rev-vdW-DF2": -2.7, "the_D4_term_of_r²SCAN-D4": 51.7, "the_D4_term_of_PBE0-D4": 87.9}, "in_rev-vdW-DF2": {"mean_bonds_Å": {"measured": {"Bi–C": 2.287}, "relaxed_crystal": {"Bi–C": 2.324}, "gas": {"Bi–C": 2.321}}, "crystal": {"density_g_per_cm3": 2.018, "short_contacts_between_molecules_Å": {"H···H": 2.23, "C···H": 2.92, "C···C": 3.58, "Bi···C": 3.92}, "lowest_optical_modes_at_Γ_cm-1": "25 38 41 45 48 54 60 67 71 74 83 94", "space_group": "Pc", "hall_symbol": "P -2yc", "cell_Å_and_degrees": [7.575, 10.005, 8.861, 90.0, 124.023, 90.0], "fractional_sites": "Bi 0.9988 0.8524 0.4206; C 0.4203 0.7852 0.4181; C 0.4315 0.0037 0.5629; C 0.0595 0.7178 0.7683; C 0.2304 0.5781 0.6470; C 0.6876 0.6123 0.1883; C 0.8350 0.7338 0.0312; C 0.2918 0.9047 0.4110; C 0.1837 0.7192 0.6797; C 0.8811 0.6802 0.2108; H 0.3240 0.7117 0.3093; H 0.4975 0.7330 0.5503; H 0.5504 0.8186 0.4042; H 0.3450 0.0946 0.5561; H 0.5679 0.0352 0.5572; H 0.5008 0.9583 0.6986; H 0.9073 0.6634 0.6834; H 0.0208 0.8192 0.7906; H 0.1508 0.6666 0.9020; H 0.3243 0.5228 0.7774; H 0.3219 0.5760 0.5848; H 0.0824 0.5209 0.5577; H 0.5507 0.6812 0.1310; H 0.7195 0.5738 0.3181; H 0.6355 0.5263 0.0935; H 0.9760 0.7796 0.0459; H 0.7798 0.6528 0.9287; H 0.7079 0.8101 0.9720; H 0.2158 0.9550 0.2773; H 0.3344 0.7747 0.7668; H 0.0163 0.6100 0.2717"}, "gas": {"Bi(iPr)3": {"search": "The learned potential OrbMol-v2 relaxed 40 shaken starts, with any groups turned, and no other isomer tried. DFT relaxed the shape that it has in the crystal's start, and the potential's lowest. The second ended lower, by 1.2 kJ/mol.", "ligand_atoms_at_bonding_distance": "Bi has 3 C", "dipole_D": 0.34, "symmetry_within_0.3_Å": {"symmetry_number": 1, "is_chiral": true}, "lowest_modes_cm-1": "43 48 75 86 90 101 187 198 204 212 219 233", "structure_Å": "Bi -0.173 0.278 0.329; C 1.747 -2.283 -0.203; C 0.962 -2.045 2.193; C -2.165 -2.113 -0.336; C -2.235 -0.243 -2.035; C 0.478 2.527 -1.805; C 2.557 1.392 -0.943; C 1.405 -1.321 0.926; C -1.355 -1.088 -1.121; C 1.107 1.206 -1.372; H 2.068 -1.764 -1.120; H 0.887 -2.922 -0.465; H 2.569 -2.961 0.098; H 0.753 -1.348 3.020; H 1.746 -2.745 2.539; H 0.051 -2.643 2.025; H -2.739 -2.767 -1.019; H -2.895 -1.625 0.332; H -1.530 -2.764 0.285; H -2.815 -0.888 -2.722; H -1.648 0.450 -2.657; H -2.966 0.353 -1.462; H 0.495 3.265 -0.985; H -0.569 2.416 -2.126; H 1.038 2.971 -2.651; H 3.054 0.441 -0.703; H 3.142 1.875 -1.748; H 2.636 2.046 -0.057; H 2.282 -0.693 1.156; H -0.576 -1.591 -1.715; H 1.045 0.469 -2.191"}}}, "doubts": ["Some of these results are doubtful; see the notes after them."], "notes_on_the_results": {"doubts": ["One k-point may be too few for the crystal's vibrations (its gap is 4.0 eV, and their cell has forces of up to 0.09 eV/Å), so the entropy and its lowest modes are less sure."]}, "run_times": ["r²SCAN single point on a molecule, to choose its spin, in VASP (31 atoms): 57 s on 16 vCPUs (AMD EPYC).", "rev-vdW-DF2 relaxation of a crystal and its cell in VASP (62 atoms): 171 s on 16 vCPUs (AMD EPYC).", "rev-vdW-DF2 force constants of a crystal by finite differences in VASP, 5 runs (248 atoms): 2,294 to 3,387 s each on 32 vCPUs (AMD EPYC).", "phonons and free energies from the force constants, in Phonopy (62 atoms): 5 s on 4 vCPUs (AMD EPYC).", "single points on a crystal, up to r²SCAN+rVV10, in VASP (62 atoms): 71 s on 16 vCPUs (AMD EPYC).", "single points on a crystal, up to PBE0, in VASP (62 atoms): 442 s on 16 vCPUs (AMD EPYC).", "rev-vdW-DF2 single point on a molecule in its crystal's shape, in VASP (31 atoms): 153 s on 16 vCPUs (AMD EPYC).", "a search of a molecule's shapes, with the learned potential OrbMol-v2 (31 atoms): 47 s on 8 vCPUs (Intel Xeon).", "rev-vdW-DF2 relaxation of a molecule in VASP, 2 runs (31 atoms): 252 to 414 s each on 16 vCPUs (AMD EPYC).", "rev-vdW-DF2 force constants of a molecule by finite differences in VASP, 4 runs (31 atoms): 1,605 to 1,852 s each on 16 vCPUs (AMD EPYC).", "single points on a molecule, up to r²SCAN+rVV10, in VASP (31 atoms): 268 s on 16 vCPUs (AMD EPYC).", "single points on a molecule, up to PBE0, in VASP (31 atoms): 125 s on 16 vCPUs (AMD EPYC)."]}